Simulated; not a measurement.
{"formula": "Y3RhIrPtZn3", "space_group": "P-6", "property": "Bader charges", "method": {"name": "r²SCAN, with Bader's analysis of the density", "program": "our DFT code", "known_error": "In our tests on over 100 crystals, our DFT code's and VASP's mean charges of an element differed by 0.01 e in the median, and by about 0.3 e at most, in perchlorates, where our DFT code's match a calculation with all the electrons."}, "notes": ["A Bader charge is not an oxidation state: in a salt it's usually smaller, and in an alloy it also counts how the atoms share the space.", "Our own script averages the atoms' charges, and gives any maximum of the density on a bond between two like atoms of a non-metal or metalloid to those atoms.", "Electrons between the atoms, as in an electride, count as an atom's unless the density has a maximum there.", "The values leave out spin–orbit coupling."], "structure": {"cell": {"a": 7.154, "c": 3.872}, "sites": [["Y", "3j", 0.0063, 0.4076, 0], ["Rh", "1a", 0, 0, 0], ["Ir", "1d", "1/3", "2/3", 0.5], ["Pt", "1f", "2/3", "1/3", 0.5], ["Zn", "3k", 0.0039, 0.7571, 0.5]], "relaxed_in": "r²SCAN", "starting_structure": "a calculated one from the Open Quantum Materials Database"}, "values": {"mean_charges_e": {"Y": 1.71, "Rh": -1.29, "Ir": -1.97, "Pt": -1.79, "Zn": -0.03}, "mean_basin_volumes_Å3": {"Y": 14.8, "Rh": 22.6, "Ir": 27.8, "Pt": 28.1, "Zn": 16.2}}, "ground_state": {"method": "r²SCAN", "program": "our DFT code", "energy_above_hull_meV_per_atom": 6, "magnetic_order": "none"}, "run_times": {"this_property": ["Our DFT code, r²SCAN single point with Bader charges (9 atoms, 637 k-points): 37 s on 4 vCPUs (AMD EPYC)."]}}